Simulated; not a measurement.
{"material": "amorphous SiO₂/largely crystalline HfO₂ with an oxide layer of 75% Tb and 25% P", "family": "dipole layers between amorphous silica and largely crystalline hafnia", "design": {"dopant": "Tb", "codopant": "P", "share": 25}, "added_cations_1e14_per_cm2": {"P": 1.81, "Tb": 5.44}, "method": "Learned potentials made this structure. NEP89 quenched the two films, and PET-MAD relaxed them, and then, with every mass set to 25 u, melted the middle of the stack at 5000 K, held it at 3200 K for 4.5 ps, cooled it to 1400 K in 9 ps and then to 100 K, and relaxed it. r²SCAN in our DFT code at 500 eV (PAW, Γ point, dipole correction) then relaxed it for up to 12 steps, towards 0.12 eV/Å. Atoms tagged 0 stayed where the potentials put them, and those tagged 2 moved as one body. The undoped stacks' and crystalline oxides' values were calculated beforehand in our DFT code, with the same PAW files. A threshold shift is the vacuum step of a blank, which is the same stack with a layer of HfO₂, less this stack's. The learned potential is poor for open 4f shells, so it melted Y in place of Tb, and only the DFT relaxation tells the two apart. There Tb is trivalent, with its 4f electrons held in the core, so their levels are left out of the gap. In trials with P alone, no chain of bonds joined the silica to the hafnia in 3 of 16 cells. The shift of such a cell is that of two separate faces with the oxide between them, and not of a bonded gate stack.", "check_against_measurements": "This method missed its check: for six elements, differences between mean shifts were 0.32 V off, where 0.25 was allowed and predicting no change gives 0.44. That supports a large change's direction, and not its size. The other quantities are unchecked. No measured shift was compared for P. No measured shift was compared for Tb.", "limits": "There is no silicon channel, gate metal or fixed charge, and the layer was put at the interface by hand. The potentials have no explicit long-range electrostatics. PET-MAD's energies favour large dipoles more than r²SCAN's do, so it probably exaggerates differences between layers. The slab's free faces can set its gap. The melt's height is fixed by an assumed volume for each oxide, which the added thickness mostly repeats.", "note": "This is one small glass. Its step scatters from glass to glass by 0.6 to 1.2 V, depending on the layer, so only the mean of many is a prediction. A state's shares are as our DFT code divides it among the atoms, and another division would give other shares.", "caution": "Some of these results are doubtful; see the notes after them.", "zero_of_the_shifts": "The blank only adds HfO₂ to HfO₂, which should shift nothing, yet its vacuum step lies 0.26 ± 0.05 V from that of the stack with no layer, for an unknown cause. So the zero of these shifts is unsure by about that much, and those from the blank were mostly more negative than the measured ones.", "threshold_shift_of_all_cells_V": {"mean": -0.314, "standard_error": 0.079, "cells": 126, "mean_from_the_stack_with_no_layer": -0.048}, "r2SCAN": {"vacuum_step_hafnia_less_silica_eV": -0.673, "slab_gap_eV": 3.997, "highest_filled_state_shares": {"O": 0.95, "Si": 0.0, "Hf": 0.02, "Tb": 0.04, "P": 0.0}, "lowest_empty_state_shares": {"O": 0.4, "Si": 0.0, "Hf": 0.6, "Tb": 0.0, "P": 0.0}, "threshold_shift_V": -1.188, "largest_force_left_eV_per_angstrom": 0.084, "dopants": {"P": {"effective_coordination_number": 3.9, "oxygen_bond_angstrom": 1.54, "share_of_its_oxygens_on_Si": 0.12, "share_of_its_oxygens_on_Hf": 0.38}, "Tb": {"effective_coordination_number": 4.68, "oxygen_bond_angstrom": 2.217, "share_of_its_oxygens_on_Si": 0.1, "share_of_its_oxygens_on_Hf": 0.62}}, "Si_O_Si_bridges": 46, "oxygens_on_one_Si": 4, "O_O_bonds": 0}, "structure_from_the_learned_potentials": {"cell_angstrom": [10.5, 10.5, 29.0], "elements": "O O O O Si O Si O O O O O Si O O Si Si Si O Si Si O O O Si O Si O O Si O O O Si O O O O O Si Si O O Si O O O O O Si Si O O O O O O Si Si O Si O O O Si Si O O Si O O Si O Hf Hf O O O O O O O O O O O O Hf O O Hf Hf O O O Hf Hf O O Hf O Hf Hf O Hf Hf Hf Hf O O Hf O Hf O O O O O O O O O O Hf O O O O Hf Hf Hf Hf O O O O Hf O Hf O O Hf O O O Tb P O O Tb P O O O Tb Tb O O O O O O Tb O O Tb", "tags": "0100111100100001010001101111000100100000111011001000101111110001101011012121122222111221122212221112111211211122221211112111212221121222222121111111111111111111111111", "positions_angstrom": [[7.958, 3.794, 7.432], [6.141, 8.553, 9.841], [5.118, 6.359, 5.132], [9.864, 5.05, 5.881], [2.844, 9.843, 9.267], [0.676, 2.885, 9.472], [3.336, 4.264, 11.01], [6.43, 10.134, 11.948], [9.252, 0.925, 7.584], [0.346, 1.408, 5.45], [4.675, 3.381, 11.491], [6.62, 9.999, 7.446], [1.799, 3.466, 8.394], [5.679, 4.941, 7.221], [5.818, 0.955, 5.273], [1.252, 8.337, 11.3], [1.825, 1.175, 6.128], [6.032, 8.619, 11.46], [1.164, 7.209, 6.339], [4.845, 2.131, 5.824], [5.746, 4.946, 5.588], [6.371, 3.523, 9.472], [7.014, 2.242, 11.66], [1.703, 10.051, 6.134], [0.932, 1.43, 10.099], [4.579, 8.285, 12.12], [7.853, 6.204, 11.645], [6.831, 4.946, 11.538], [5.318, 7.782, 7.462], [0.31, 5.913, 6.913], [3.46, 8.271, 5.787], [2.122, 3.891, 11.946], [8.858, 8.914, 8.612], [5.643, 9.071, 8.395], [2.524, 9.102, 10.652], [2.117, 8.838, 8.212], [7.311, 4.863, 5.123], [4.976, 3.59, 5.072], [1.847, 2.175, 7.416], [2.095, 8.552, 6.614], [9.463, 7.481, 9.235], [0.376, 9.349, 12.215], [7.902, 0.512, 9.936], [9.296, 1.217, 5.954], [8.873, 5.795, 12.8], [3.04, 3.939, 9.385], [4.357, 10.012, 8.713], [9.771, 6.56, 7.938], [8.46, 6.62, 10.182], [6.4, 3.652, 7.905], [5.002, 7.804, 5.862], [8.697, 2.614, 5.378], [0.282, 7.731, 10.158], [8.28, 0.032, 5.404], [10.432, 0.22, 9.696], [8.872, 0.516, 12.475], [3.852, 5.813, 11.302], [9.041, 0.006, 8.892], [7.564, 0.738, 11.514], [1.976, 7.29, 12.271], [6.719, 10.214, 5.809], [3.318, 1.574, 5.55], [5.481, 2.404, 7.334], [0.72, 1.506, 11.723], [10.475, 0.344, 12.596], [8.514, 4.124, 5.936], [2.375, 0.865, 9.604], [6.064, 8.851, 5.184], [6.237, 3.532, 11.062], [7.041, 7.546, 12.11], [1.253, 4.799, 7.645], [3.571, 6.959, 12.44], [6.275, 2.461, 22.104], [8.599, 9.465, 19.682], [7.74, 2.459, 23.497], [10.012, 9.386, 18.093], [10.332, 4.226, 20.306], [1.022, 5.961, 22.108], [1.022, 9.466, 22.104], [1.025, 2.464, 22.114], [8.998, 9.474, 21.907], [3.786, 7.715, 23.863], [7.381, 9.221, 17.935], [0.063, 2.525, 18.328], [1.763, 6.318, 19.735], [6.592, 4.207, 23.926], [3.749, 9.476, 21.908], [0.886, 0.524, 18.476], [5.416, 2.281, 18.155], [3.784, 4.213, 23.874], [5.162, 7.71, 22.398], [7.744, 5.958, 23.496], [1.997, 9.139, 18.803], [1.347, 7.714, 23.916], [9.0, 2.462, 21.915], [5.156, 0.712, 22.396], [0.859, 4.486, 18.591], [4.922, 9.712, 18.221], [4.647, 5.86, 18.133], [10.406, 0.714, 22.399], [4.952, 0.707, 20.373], [5.831, 7.72, 18.235], [3.707, 9.697, 19.76], [6.597, 7.709, 23.922], [3.65, 5.729, 19.809], [6.24, 0.493, 17.223], [7.745, 9.463, 23.493], [4.135, 2.436, 19.676], [10.267, 0.62, 20.218], [2.713, 3.905, 19.127], [2.494, 5.961, 23.493], [6.272, 9.461, 22.108], [2.493, 2.463, 23.502], [9.032, 4.213, 23.87], [5.176, 4.338, 15.922], [1.34, 0.711, 23.926], [8.648, 7.096, 15.587], [9.411, 2.841, 14.559], [6.755, 9.793, 15.521], [7.235, 6.287, 18.15], [9.031, 0.711, 23.872], [10.033, 7.755, 20.17], [4.993, 4.208, 20.307], [8.508, 6.091, 19.754], [6.589, 0.712, 23.922], [2.634, 1.037, 19.312], [3.782, 0.714, 23.87], [1.344, 4.215, 23.928], [10.409, 7.714, 22.395], [8.999, 2.455, 19.777], [0.782, 7.515, 18.478], [10.408, 4.211, 22.402], [7.432, 7.844, 20.086], [8.999, 5.964, 21.911], [9.036, 7.715, 23.864], [3.752, 5.959, 21.91], [2.493, 9.466, 23.492], [3.749, 2.466, 21.916], [5.156, 4.208, 22.402], [4.894, 7.688, 16.439], [6.273, 5.957, 22.111], [9.113, 5.466, 14.758], [4.557, 7.726, 20.021], [7.864, 4.06, 19.463], [4.794, 0.802, 15.867], [1.089, 3.407, 13.774], [1.279, 10.236, 15.177], [3.876, 6.755, 13.996], [8.025, 4.127, 16.057], [4.708, 2.658, 14.782], [8.091, 2.71, 15.333], [6.91, 2.56, 14.395], [2.639, 9.803, 14.695], [0.644, 0.743, 14.06], [3.496, 5.702, 15.922], [8.686, 9.073, 16.117], [2.801, 3.601, 14.943], [1.695, 6.027, 17.281], [9.887, 5.952, 18.297], [0.476, 5.202, 14.734], [7.839, 0.888, 19.32], [1.317, 0.596, 16.455], [4.789, 9.1, 14.9], [7.998, 1.644, 16.465], [0.27, 9.124, 15.302], [6.341, 4.347, 17.72]]}, "structure_after_r2SCAN": {"cell_angstrom": [10.5, 10.5, 29.0], "elements": "O O O O Si O Si O O O O O Si O O Si Si Si O Si Si O O O Si O Si O O Si O O O Si O O O O O Si Si O O Si O O O O O Si Si O O O O O O Si Si O Si O O O Si Si O O Si O O Si O Hf Hf O O O O O O O O O O O O Hf O O Hf Hf O O O Hf Hf O O Hf O Hf Hf O Hf Hf Hf Hf O O Hf O Hf O O O O O O O O O O Hf O O O O Hf Hf Hf Hf O O O O Hf O Hf O O Hf O O O Tb P O O Tb P O O O Tb Tb O O O O O O Tb O O Tb", "tags": "0100111100100001010001101111000100100000111011001000101111110001101011012121122222111221122212221112111211211122221211112111212221121222222121111111111111111111111111", "positions_angstrom": [[7.958, 3.794, 7.432], [6.185, 8.541, 9.811], [5.118, 6.359, 5.132], [9.864, 5.05, 5.881], [2.844, 9.84, 9.269], [0.689, 2.881, 9.482], [3.364, 4.259, 10.912], [6.415, 10.13, 11.907], [9.252, 0.925, 7.584], [0.346, 1.408, 5.45], [4.673, 3.374, 11.442], [6.62, 9.999, 7.446], [1.799, 3.466, 8.394], [5.679, 4.941, 7.221], [5.818, 0.955, 5.273], [1.252, 8.281, 11.266], [1.825, 1.175, 6.128], [6.059, 8.606, 11.421], [1.164, 7.209, 6.339], [4.845, 2.131, 5.824], [5.746, 4.946, 5.588], [6.39, 3.548, 9.466], [7.012, 2.243, 11.622], [1.703, 10.051, 6.134], [0.948, 1.419, 10.096], [4.596, 8.248, 12.025], [7.861, 6.199, 11.619], [6.807, 4.962, 11.538], [5.318, 7.782, 7.462], [0.31, 5.913, 6.913], [3.46, 8.271, 5.787], [2.12, 3.91, 11.806], [8.858, 8.914, 8.612], [5.643, 9.071, 8.395], [2.498, 9.117, 10.653], [2.117, 8.838, 8.212], [7.311, 4.863, 5.123], [4.976, 3.59, 5.072], [1.847, 2.175, 7.416], [2.095, 8.552, 6.614], [9.454, 7.476, 9.227], [0.311, 9.255, 12.156], [7.883, 0.518, 9.9], [9.296, 1.217, 5.954], [8.925, 5.755, 12.706], [3.091, 3.904, 9.298], [4.357, 10.012, 8.713], [9.771, 6.56, 7.938], [8.425, 6.624, 10.144], [6.4, 3.652, 7.905], [5.002, 7.804, 5.862], [8.697, 2.614, 5.378], [0.299, 7.678, 10.112], [8.28, 0.032, 5.404], [10.43, 0.227, 9.69], [8.87, 0.478, 12.399], [3.878, 5.817, 11.104], [9.039, 0.004, 8.889], [7.549, 0.738, 11.48], [2.01, 7.23, 12.201], [6.719, 10.214, 5.809], [3.318, 1.574, 5.55], [5.481, 2.404, 7.334], [0.769, 1.431, 11.729], [10.46, 0.261, 12.548], [8.514, 4.124, 5.936], [2.387, 0.868, 9.583], [6.064, 8.851, 5.184], [6.238, 3.543, 11.052], [7.079, 7.559, 12.104], [1.253, 4.799, 7.645], [3.608, 6.897, 12.305], [6.449, 2.168, 21.835], [8.798, 9.174, 19.419], [7.914, 2.166, 23.228], [10.223, 9.124, 17.83], [10.532, 3.92, 20.036], [1.196, 5.668, 21.839], [1.196, 9.173, 21.835], [1.199, 2.171, 21.845], [9.172, 9.181, 21.638], [3.96, 7.422, 23.594], [7.62, 8.923, 17.657], [0.261, 2.223, 18.077], [1.921, 6.0, 19.464], [6.766, 3.914, 23.657], [3.923, 9.182, 21.639], [1.09, 0.228, 18.251], [5.603, 1.963, 17.934], [3.958, 3.92, 23.605], [5.336, 7.416, 22.129], [7.919, 5.665, 23.227], [2.202, 8.837, 18.545], [1.521, 7.421, 23.647], [9.174, 2.169, 21.646], [5.33, 0.418, 22.127], [1.056, 4.204, 18.324], [5.176, 9.406, 18.028], [4.813, 5.626, 17.878], [10.58, 0.421, 22.13], [5.137, 0.417, 20.118], [6.036, 7.433, 17.99], [3.904, 9.397, 19.514], [6.772, 7.416, 23.653], [3.813, 5.452, 19.552], [6.484, 0.206, 17.05], [7.919, 9.17, 23.224], [4.302, 2.136, 19.431], [10.43, 0.328, 19.963], [2.918, 3.617, 18.814], [2.668, 5.668, 23.224], [6.446, 9.168, 21.839], [2.667, 2.17, 23.233], [9.206, 3.92, 23.601], [5.308, 4.03, 15.737], [1.515, 0.418, 23.656], [8.779, 6.892, 15.474], [9.446, 2.715, 14.278], [6.959, 9.592, 15.279], [7.418, 5.984, 17.934], [9.206, 0.418, 23.602], [10.22, 7.472, 19.891], [5.176, 3.925, 20.016], [8.706, 5.806, 19.495], [6.763, 0.418, 23.653], [2.816, 0.731, 19.104], [3.957, 0.421, 23.601], [1.518, 3.922, 23.659], [10.584, 7.421, 22.126], [9.197, 2.166, 19.503], [0.966, 7.233, 18.188], [10.582, 3.918, 22.133], [7.625, 7.572, 19.833], [9.173, 5.671, 21.642], [9.211, 7.422, 23.595], [3.926, 5.666, 21.641], [2.668, 9.173, 23.223], [3.924, 2.173, 21.647], [5.331, 3.915, 22.132], [5.1, 7.449, 16.197], [6.447, 5.664, 21.842], [9.168, 5.25, 14.632], [4.75, 7.425, 19.787], [8.06, 3.769, 19.249], [4.941, 0.477, 15.767], [1.174, 3.253, 13.635], [1.499, 10.038, 14.971], [3.982, 6.582, 13.812], [8.111, 3.862, 15.908], [4.754, 2.325, 14.673], [8.197, 2.473, 15.144], [6.972, 2.26, 14.284], [2.824, 9.835, 14.286], [0.581, 0.537, 14.046], [3.694, 5.477, 15.722], [8.937, 8.904, 15.833], [2.886, 3.392, 14.811], [1.885, 5.782, 17.026], [10.076, 5.653, 18.03], [0.526, 5.028, 14.591], [8.015, 0.603, 19.013], [1.605, 0.355, 16.266], [4.966, 8.93, 14.704], [8.256, 1.369, 16.234], [0.658, 8.804, 15.168], [6.453, 4.052, 17.578]]}, "notes_on_the_results": {"known_limit": "Where our DFT code holds a lanthanide's 4f shell in the core, it uses pslibrary's PAW files with an added f projector. That projector was set by agreement with VASP, so a repeat in VASP isn't wholly independent. "}, "run_times": ["melt and quench of 2 cells with the learned potential PET-MAD, 64 runs (166 atoms): 2,420 to 5,360 s each on 4 vCPUs (AMD EPYC, Intel Xeon).", "r²SCAN relaxation in our DFT code, 128 runs (166 atoms): 146 to 1,028 s each on 16 vCPUs (AMD EPYC, Intel Xeon).", "HSE06 single point in our DFT code, 4 runs (166 atoms): 544 to 955 s each on 16 vCPUs (AMD EPYC, Intel Xeon)."]}